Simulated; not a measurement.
{"formula": "BaPb4Te5", "space_group": "Immm", "property": "Bader charges", "method": {"name": "r²SCAN+rVV10, with Bader's analysis of the density", "program": "our DFT code", "known_error": "In our tests on over 100 crystals, our DFT code's and VASP's mean charges of an element differed by 0.01 e in the median, and by about 0.3 e at most, in perchlorates, where our DFT code's match a calculation with all the electrons."}, "notes": ["Sites are numbered by element in the order of the structure's list, and are given only where an element's atoms differ by 0.05 e or more.", "A Bader charge is not an oxidation state: in a salt it's usually smaller, and in an alloy it also counts how the atoms share the space.", "Our own script averages the atoms' charges, and gives any maximum of the density on a bond between two like atoms of a non-metal or metalloid to those atoms.", "The values leave out spin–orbit coupling.", "The remaining notes are on the crystal's structure and ground state.", "Without spin–orbit coupling, the gap in r²SCAN+rVV10 of a compound of Pb, Bi or Po can be far wider than the real one, as it is in PbTe and Bi₂Te₃.", "With spin–orbit coupling a gap in r²SCAN+rVV10 is usually too narrow, so it needn't be nearer the real one than the gap without."], "values": {"mean_charges_e": {"Ba": 1.37, "Pb": 0.78, "Te": -0.9}, "charges_of_unlike_sites_e": {"Te1": -1.0, "Te2": -0.96, "Te3": -0.79}, "mean_basin_volumes_Å3": {"Ba": 28.1, "Pb": 28.4, "Te": 43.7}}, "structure": {"cell": {"a": 4.657, "b": 6.611, "c": 23.405}, "sites": [["Ba", "2a", 0, 0, 0], ["Pb", "4i", 0, 0, 0.203], ["Pb", "4i", 0, 0, 0.3985], ["Te", "2d", 0.5, 0, 0.5], ["Te", "4j", 0.5, 0, 0.1083], ["Te", "4j", 0.5, 0, 0.3023]], "relaxed_in": "r²SCAN+rVV10", "starting_structure": "a calculated one from the Alexandria database"}, "ground_state": {"method": "r²SCAN+rVV10", "program": "our DFT code", "energy_above_hull_meV_per_atom": 24, "magnetic_order": "none"}, "run_times": {"this_property": ["Our DFT code, r²SCAN+rVV10 single point with Bader charges (10 atoms, 120 k-points): 58 s on 4 vCPUs (Intel Xeon)."]}}